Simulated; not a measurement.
{"formula": "Zr3Pd4P4", "space_group": "Immm", "property": "plasma frequency and Fermi velocity", "method": {"name": "r²SCAN", "program": "The DFT code and BoltzTraP2 26.3.1", "known_error": "In our tests on 28 metals, its plasma frequencies missed the measured ones by 13% in the median and were mostly too high, most of all in the magnets Fe and FeSn, at 1.7 and 2.6 times the measured."}, "notes": ["BoltzTraP2 interpolated the bands from 1483 irreducible k-points. The sums over the Fermi surface are at 300 K, without spin–orbit coupling. The plasma frequency is Drude's, unscreened. All electrons are taken to have one mean free path λ, which isn't calculated. Correlations that make electrons heavier are left out."], "values": {"plasma_frequency_eV": 2.37, "rms_fermi_velocity_1e5_m_per_s": 3.58, "resistivity_times_mean_free_path_1e-16_ohm_m2": 35.3, "lowest_plasma_frequency_eV": 2.19, "highest_plasma_frequency_eV": 2.57, "resistivity_times_mean_free_path_along_best_axis_1e-16_ohm_m2": 30.5, "resistivity_times_mean_free_path_along_worst_axis_1e-16_ohm_m2": 40.0}, "structure": {"cell": {"a": 3.642, "b": 7.477, "c": 12.93}, "sites": [["Zr", "2a", 0, 0, 0], ["Zr", "4j", 0.5, 0, 0.3826], ["Pd", "8l", 0, 0.3142, 0.3279], ["P", "4h", 0, 0.2101, 0.5], ["P", "4i", 0, 0, 0.2295]], "relaxed_in": "r²SCAN", "starting_structure": "a calculated one from the Alexandria database"}, "ground_state": {"method": "r²SCAN", "program": "dft", "energy_above_hull_meV_per_atom": 83, "magnetic_order": "none"}, "notes_on_the_results": {"notes": ["The plasma frequency is 2.57 eV along b, 2.32 along a and 2.19 along c, with a root mean square of 2.37. On their own k-mesh, these sums have 0.27 states per eV and atom at the Fermi level.", "The resistivity times λ is 30.5 × 10⁻¹⁶ Ω m² along b, 36.8 along a and 40.0 along c, with a harmonic mean of 35.3."]}, "run_times": {"this_property": ["r²SCAN single point with band energies, 7 runs (11 atoms, 288 k-points): from 8 s (bands at 320 k-points) to 31 s (bands at 1,483 k-points) on 16 vCPUs, summing to 1.7 min.", "BoltzTraP2, band interpolation and Boltzmann transport, 4 runs (11 atoms): from 3 s (5 bands, 98 irreducible k-points) to 11 s (6 bands, 1,483 irreducible k-points) on 4 vCPUs (Intel Xeon), summing to 22 s.", "Together these used 29 vCPU-minutes."]}}